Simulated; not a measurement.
{"material": "amorphous SiO₂/largely crystalline HfO₂ with an oxide layer of 75% W and 25% Lu", "family": "dipole layers between amorphous silica and largely crystalline hafnia", "design": {"dopant": "Lu", "codopant": "W", "share": 75}, "added_cations_1e14_per_cm2": {"Lu": 1.81, "W": 5.44}, "method": "Learned potentials made this structure. NEP89 quenched the two films, and PET-MAD relaxed them, and then, with every mass set to 25 u, melted the middle of the stack at 5000 K, held it at 3200 K for 4.5 ps, cooled it to 1400 K in 9 ps and then to 100 K, and relaxed it. r²SCAN at 500 eV (PAW, Γ point, dipole correction) then relaxed it for up to 12 steps, towards 0.12 eV/Å. Atoms tagged 0 stayed where the potentials put them, and those tagged 2 moved as one body. The undoped stacks' and crystalline oxides' values were calculated beforehand in the DFT code, with the same PAW files. A threshold shift is the vacuum step of a blank, which is the same stack with a layer of HfO₂, less this stack's.", "check_against_measurements": "This method missed its check: for six elements, differences between mean shifts were 0.32 V off, where 0.25 was allowed and predicting no change gives 0.44. That supports a large change's direction, and not its size. The other quantities are unchecked. No measured shift was compared for Lu. No measured shift was compared for W.", "limits": "There is no silicon channel, gate metal or fixed charge, and the layer was put at the interface by hand. The potentials have no explicit long-range electrostatics. PET-MAD's energies favour large dipoles more than r²SCAN's do, so it probably exaggerates differences between layers. The slab's free faces can set its gap. The melt's height is fixed by an assumed volume for each oxide, which the added thickness mostly repeats.", "note": "This is one small glass. Its step scatters from glass to glass by 0.6 to 1.2 V, depending on the layer, so only the mean of many is a prediction. A state's shares are as the DFT code divides it among the atoms, and another division would give other shares.", "zero_of_the_shifts": "The blank only adds HfO₂ to HfO₂, which should shift nothing, yet its vacuum step lies 0.26 ± 0.05 V from that of the stack with no layer, for an unknown cause. So the zero of these shifts is unsure by about that much, and those from the blank were mostly more negative than the measured ones. This layer's mean shift is negative from the blank and positive from the stack with no layer, so the calculation doesn't show which way it moves a threshold.", "threshold_shift_of_all_cells_V": {"mean": -0.038, "standard_error": 0.074, "cells": 126, "mean_from_the_stack_with_no_layer": 0.243}, "r2SCAN": {"vacuum_step_hafnia_less_silica_eV": -2.105, "slab_gap_eV": 2.497, "highest_filled_state_shares": {"Si": 0.02, "O": 0.9, "Hf": 0.0, "W": 0.0, "Lu": 0.07}, "lowest_empty_state_shares": {"Si": 0.0, "O": 0.36, "Hf": 0.07, "W": 0.57, "Lu": 0.0}, "threshold_shift_V": 0.013, "largest_force_left_eV_per_angstrom": 0.072, "dopants": {"Lu": {"effective_coordination_number": 5.24, "oxygen_bond_angstrom": 2.184, "share_of_its_oxygens_on_Si": 0.33, "share_of_its_oxygens_on_Hf": 0.25}, "W": {"effective_coordination_number": 4.27, "oxygen_bond_angstrom": 1.821, "share_of_its_oxygens_on_Si": 0.11, "share_of_its_oxygens_on_Hf": 0.56}}, "Si_O_Si_bridges": 45, "oxygens_on_one_Si": 6, "O_O_bonds": 0}, "structure_from_the_learned_potentials": {"cell_angstrom": [10.5, 10.5, 30.0], "elements": "Si O Si Si Si O O O O Si O O Si O O O O O Si O O Si O O Si Si O Si O Si O O O O Si O O Si O Si O O O Si Si O Si Si Si O Si O O O Si O O O O O O O O Si O O O O O Si O O O Hf Hf Hf Hf Hf Hf O Hf O Hf O O O O O Hf Hf O O O O Hf O O O Hf O O O O O Hf O O O O Hf Hf Hf Hf O O O O O O O O Hf O Hf O O O Hf O O O O Hf O O O O Hf O Hf O O Hf O O W O O O O O W Lu O O O W O O W O O O W O O O O W O Lu O O", "tags": "11110110001110111110001100100110001001000111100100111100011001000011011112122121111121212221122221111212121121221211221111211221112211222222122211111111111111111111111111111", "positions_angstrom": [[9.227, 8.296, 11.76], [9.425, 9.915, 11.778], [5.68, 8.944, 10.594], [2.321, 7.337, 9.311], [8.864, 7.868, 6.211], [10.456, 2.382, 11.971], [1.483, 6.205, 10.112], [5.533, 2.681, 6.549], [7.373, 4.471, 5.909], [2.384, 2.802, 8.764], [3.95, 10.246, 14.868], [9.274, 4.009, 10.183], [5.416, 4.913, 11.734], [10.433, 10.126, 8.439], [4.556, 9.934, 10.041], [8.711, 1.009, 9.711], [8.826, 7.958, 10.23], [3.221, 1.678, 9.56], [7.737, 7.405, 9.19], [9.747, 3.645, 5.26], [7.304, 3.575, 8.353], [9.928, 2.061, 5.64], [4.81, 8.205, 11.768], [0.008, 7.37, 12.085], [4.35, 5.27, 8.668], [6.373, 3.944, 7.059], [2.509, 8.511, 10.391], [0.784, 9.171, 7.427], [3.167, 4.187, 8.549], [1.174, 6.326, 11.703], [0.751, 4.741, 11.94], [6.188, 0.344, 5.53], [8.029, 0.079, 7.375], [1.421, 7.861, 8.113], [0.136, 3.522, 10.893], [2.064, 2.247, 7.301], [4.922, 0.519, 7.882], [6.02, 1.918, 11.844], [10.311, 8.581, 6.29], [8.949, 4.845, 6.041], [3.718, 6.763, 8.748], [2.48, 7.03, 12.482], [8.14, 7.915, 12.898], [8.499, 4.526, 8.894], [4.618, 0.896, 9.42], [1.906, 10.106, 6.744], [2.13, 1.106, 6.168], [8.241, 0.339, 11.135], [5.07, 1.144, 6.382], [5.334, 5.141, 7.4], [3.562, 0.53, 13.539], [6.982, 9.784, 11.007], [5.72, 1.741, 10.232], [7.7, 5.825, 9.358], [7.746, 10.481, 5.769], [3.649, 1.097, 5.584], [9.071, 6.394, 5.536], [5.012, 5.026, 10.159], [6.1, 3.502, 12.069], [9.815, 1.931, 7.269], [0.899, 1.515, 5.169], [4.899, 1.134, 12.709], [9.45, 4.824, 7.598], [9.256, 0.728, 8.208], [8.181, 7.773, 7.696], [7.981, 8.925, 5.33], [4.126, 4.862, 12.768], [7.568, 1.448, 12.089], [8.751, 1.072, 5.052], [3.178, 8.446, 11.871], [6.234, 7.909, 9.488], [1.102, 3.143, 9.66], [10.086, 3.774, 15.223], [7.064, 9.157, 24.519], [1.669, 2.398, 19.571], [8.814, 6.573, 23.42], [5.311, 1.321, 23.417], [5.556, 7.448, 19.425], [5.312, 6.57, 23.421], [8.7, 3.144, 17.598], [8.862, 7.529, 18.697], [1.773, 9.143, 20.86], [8.708, 2.214, 19.422], [5.488, 9.753, 17.309], [1.811, 10.452, 24.888], [7.421, 6.274, 19.307], [0.067, 5.164, 22.94], [1.904, 3.904, 20.96], [0.063, 9.16, 24.519], [1.812, 6.571, 23.424], [0.059, 10.414, 22.935], [1.493, 1.215, 21.245], [5.525, 9.004, 21.057], [3.56, 10.409, 22.933], [0.063, 3.908, 24.521], [7.064, 2.434, 23.129], [1.81, 2.758, 24.945], [7.111, 8.69, 19.139], [1.752, 7.734, 19.331], [4.339, 4.329, 15.705], [8.945, 8.893, 20.884], [8.814, 8.009, 24.946], [8.784, 5.726, 21.372], [5.312, 10.45, 24.89], [7.271, 9.997, 20.789], [0.064, 7.69, 23.129], [8.806, 1.036, 21.217], [7.177, 3.179, 20.171], [8.81, 10.45, 24.894], [3.731, 9.906, 20.889], [8.814, 1.322, 23.419], [3.563, 9.157, 24.518], [0.022, 10.201, 20.807], [1.812, 8.011, 24.948], [5.03, 3.722, 21.187], [3.07, 6.536, 15.947], [7.064, 10.407, 22.934], [3.562, 7.684, 23.132], [0.943, 3.856, 17.735], [10.193, 3.405, 20.01], [1.907, 6.441, 21.26], [6.89, 5.041, 20.827], [0.062, 2.442, 23.126], [3.521, 5.086, 20.685], [5.141, 5.308, 19.214], [7.064, 7.684, 23.13], [8.81, 5.2, 24.891], [4.027, 5.401, 17.509], [0.024, 0.973, 19.076], [5.078, 7.073, 17.471], [5.313, 2.758, 24.944], [3.559, 5.157, 22.938], [0.188, 5.159, 20.884], [5.3, 6.386, 21.308], [7.06, 5.158, 22.935], [3.562, 2.435, 23.13], [5.31, 5.199, 24.893], [3.561, 3.906, 24.521], [8.814, 2.758, 24.947], [1.81, 1.323, 23.416], [5.585, 1.047, 21.117], [5.313, 8.009, 24.944], [7.063, 3.906, 24.519], [1.812, 5.201, 24.9], [4.794, 6.917, 14.231], [7.245, 10.028, 17.261], [0.021, 6.588, 19.481], [7.709, 0.49, 18.867], [2.638, 5.951, 18.829], [6.473, 8.51, 15.035], [1.931, 4.818, 14.274], [5.006, 2.375, 19.826], [0.932, 2.987, 13.686], [3.555, 1.092, 19.78], [2.872, 9.824, 12.601], [7.47, 5.942, 14.877], [6.759, 7.128, 13.892], [0.069, 9.041, 18.858], [5.753, 2.227, 18.296], [9.928, 4.258, 16.911], [2.145, 8.912, 17.489], [0.123, 0.032, 16.129], [2.507, 1.722, 13.737], [3.577, 5.413, 14.49], [3.502, 3.441, 19.105], [8.455, 8.656, 17.035], [9.421, 5.955, 17.228], [3.711, 8.322, 19.578], [0.984, 10.346, 17.582], [7.577, 0.697, 16.075], [4.392, 8.516, 15.863], [6.372, 6.084, 12.277], [2.042, 1.273, 17.708]]}, "structure_after_r2SCAN": {"cell_angstrom": [10.5, 10.5, 30.0], "elements": "Si O Si Si Si O O O O Si O O Si O O O O O Si O O Si O O Si Si O Si O Si O O O O Si O O Si O Si O O O Si Si O Si Si Si O Si O O O Si O O O O O O O O Si O O O O O Si O O O Hf Hf Hf Hf Hf Hf O Hf O Hf O O O O O Hf Hf O O O O Hf O O O Hf O O O O O Hf O O O O Hf Hf Hf Hf O O O O O O O O Hf O Hf O O O Hf O O O O Hf O O O O Hf O Hf O O Hf O O W O O O O O W Lu O O O W O O W O O O W O O O O W O Lu O O", "tags": "11110110001110111110001100100110001001000111100100111100011001000011011112122121111121212221122221111212121121221211221111211221112211222222122211111111111111111111111111111", "positions_angstrom": [[9.298, 8.277, 11.721], [9.478, 9.896, 11.76], [5.719, 8.958, 10.583], [2.33, 7.345, 9.305], [8.864, 7.868, 6.211], [10.502, 2.365, 11.945], [1.508, 6.196, 10.095], [5.533, 2.681, 6.549], [7.373, 4.471, 5.909], [2.384, 2.802, 8.764], [4.082, 10.244, 14.899], [9.282, 4.027, 10.193], [5.454, 4.884, 11.707], [10.433, 10.126, 8.439], [4.578, 9.944, 10.057], [8.731, 1.017, 9.713], [8.879, 7.941, 10.199], [3.246, 1.7, 9.57], [7.758, 7.398, 9.185], [9.747, 3.645, 5.26], [7.304, 3.575, 8.353], [9.928, 2.061, 5.64], [4.869, 8.18, 11.745], [0.082, 7.365, 12.063], [4.35, 5.27, 8.668], [6.373, 3.944, 7.059], [2.538, 8.503, 10.404], [0.784, 9.171, 7.427], [3.167, 4.187, 8.549], [1.234, 6.31, 11.687], [0.817, 4.723, 11.924], [6.188, 0.344, 5.53], [8.029, 0.079, 7.375], [1.421, 7.861, 8.113], [0.146, 3.518, 10.877], [2.064, 2.247, 7.301], [4.922, 0.519, 7.882], [6.086, 1.889, 11.82], [10.311, 8.581, 6.29], [8.949, 4.845, 6.041], [3.718, 6.763, 8.748], [2.546, 6.994, 12.462], [8.216, 7.858, 12.84], [8.5, 4.525, 8.893], [4.636, 0.903, 9.419], [1.906, 10.106, 6.744], [2.13, 1.106, 6.168], [8.292, 0.328, 11.133], [5.07, 1.144, 6.382], [5.334, 5.141, 7.4], [3.693, 0.48, 13.539], [7.026, 9.781, 11.012], [5.767, 1.727, 10.213], [7.696, 5.821, 9.362], [7.746, 10.481, 5.769], [3.649, 1.097, 5.584], [9.071, 6.394, 5.536], [5.026, 5.01, 10.148], [6.124, 3.472, 12.056], [9.815, 1.931, 7.269], [0.899, 1.515, 5.169], [5.012, 1.044, 12.686], [9.45, 4.824, 7.598], [9.256, 0.728, 8.208], [8.181, 7.773, 7.696], [7.981, 8.925, 5.33], [4.162, 4.852, 12.74], [7.635, 1.444, 12.088], [8.751, 1.072, 5.052], [3.241, 8.412, 11.868], [6.264, 7.929, 9.474], [1.09, 3.136, 9.636], [10.258, 3.651, 15.143], [7.534, 9.111, 24.392], [2.114, 2.376, 19.452], [9.284, 6.527, 23.293], [5.782, 1.276, 23.29], [6.04, 7.397, 19.259], [5.782, 6.525, 23.294], [9.048, 3.244, 17.601], [9.337, 7.449, 18.463], [2.253, 9.125, 20.721], [9.154, 2.172, 19.336], [5.896, 9.69, 17.28], [2.281, 10.406, 24.761], [7.916, 6.212, 19.157], [0.537, 5.119, 22.814], [2.368, 3.882, 20.819], [0.533, 9.114, 24.392], [2.282, 6.526, 23.297], [0.53, 10.368, 22.808], [1.937, 1.199, 21.116], [6.018, 8.944, 20.925], [4.031, 10.363, 22.806], [0.533, 3.862, 24.394], [7.534, 2.388, 23.002], [2.28, 2.712, 24.818], [7.632, 8.619, 19.021], [2.228, 7.695, 19.22], [4.572, 4.266, 15.581], [9.435, 8.883, 20.855], [9.284, 7.963, 24.82], [9.248, 5.7, 21.24], [5.782, 10.404, 24.763], [7.761, 9.929, 20.677], [0.534, 7.644, 23.002], [9.274, 1.012, 21.104], [7.604, 3.113, 20.079], [9.281, 10.405, 24.767], [4.236, 9.857, 20.756], [9.284, 1.276, 23.292], [4.033, 9.112, 24.391], [0.497, 10.168, 20.689], [2.283, 7.966, 24.821], [5.472, 3.668, 21.068], [3.307, 6.433, 16.04], [7.535, 10.362, 22.807], [4.032, 7.638, 23.005], [1.312, 3.821, 17.585], [10.643, 3.365, 19.912], [2.357, 6.419, 21.146], [7.349, 5.002, 20.686], [0.532, 2.396, 23.0], [3.99, 5.057, 20.578], [5.642, 5.248, 19.108], [7.534, 7.638, 23.003], [9.28, 5.154, 24.764], [4.466, 5.298, 17.421], [0.476, 0.94, 18.94], [5.502, 6.984, 17.343], [5.783, 2.712, 24.817], [4.029, 5.111, 22.811], [0.643, 5.131, 20.749], [5.78, 6.35, 21.18], [7.53, 5.112, 22.809], [4.032, 2.389, 23.003], [5.781, 5.153, 24.766], [4.031, 3.86, 24.394], [9.284, 2.713, 24.82], [2.28, 1.278, 23.289], [6.033, 0.981, 20.988], [5.783, 7.963, 24.817], [7.533, 3.86, 24.392], [2.283, 5.155, 24.773], [4.865, 6.925, 14.204], [7.651, 9.999, 17.17], [0.494, 6.534, 19.309], [8.166, 0.448, 18.767], [3.137, 5.904, 18.78], [6.604, 8.535, 14.91], [2.025, 4.842, 14.336], [5.469, 2.332, 19.701], [1.107, 2.982, 13.586], [4.016, 1.051, 19.663], [2.962, 9.764, 12.654], [7.533, 5.936, 14.856], [6.834, 7.102, 13.833], [0.525, 9.004, 18.722], [6.2, 2.172, 18.165], [10.285, 4.25, 16.795], [2.639, 8.888, 17.389], [0.596, -0.029, 16.003], [2.664, 1.698, 13.696], [3.699, 5.393, 14.485], [3.972, 3.402, 18.964], [8.862, 8.644, 16.862], [9.847, 5.988, 17.012], [4.193, 8.282, 19.454], [1.453, 10.32, 17.46], [7.958, 0.671, 15.982], [4.604, 8.522, 15.888], [6.421, 6.048, 12.239], [2.49, 1.262, 17.586]]}, "run_times": ["melt and quench of 2 cells with the learned potential PET-MAD, 64 runs (173 atoms): 2,756 to 6,761 s each on 4 vCPUs (AMD EPYC, Intel Xeon).", "r²SCAN relaxation, 127 runs (173 atoms): 136 to 1,190 s each on 16 vCPUs (AMD EPYC, Intel Xeon).", "HSE06 single point, 4 runs (173 atoms): 491 to 932 s each on 16 vCPUs (AMD EPYC, Intel Xeon)."]}